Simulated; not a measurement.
{"material": "amorphous W₇₆Al₂₄", "nominal_atomic_percent": {"Al": 24.0, "W": 76.0}, "how_its_cells_were_made": "The learned potential PET-MAD-S 1.6 cooled 6 melts of about 100 atoms (starting temperature 3200 to 3600 K) at 35 to 340 K/ps, with its pressure corrected to DFT's, to 45% of their starting temperature, and then to 300 K in a few ps. VASP, in r²SCAN at one k-point, without spin, then relaxed each glass's atoms and volume at 0 K. So fast a quench leaves more disorder than a real glass has, and the composition may really crystallise or unmix.", "cells": 6, "density": {"method": "The volume that VASP's r²SCAN gave after the learned potential's quench.", "known_error": "Against 31 measured amorphous metals it was 3% high on average, and its root-mean-square error in a change was 9%.", "g_per_cm3": 15.2}, "resistivity": {"method": "Calculated by the Kubo–Greenwood formula, in r²SCAN without spin, by our plane-wave PAW DFT code, at 500 eV on a shifted 3×3×3 mesh. The formula's delta function is broadened to a half-width of 0.1 eV at 1/e of its height. The cells' conductivities are averaged over the axes and then over the cells. The structure is VASP's relaxed one, with no thermal motion, so the temperature enters only by the Fermi function. Spin–orbit coupling, localisation beyond the cell, and a real sample's impurities, voids and surfaces are left out.", "known_error": "It narrowly missed our bar on 93 measured amorphous metals with under 40% of Mn, Fe and Co. It was about 10% low on average, and the root-mean-square error of the logarithm was 26% (32% among films), against 53% for one constant. By a split made afterwards, the 71 that are based on transition metals give 21% against 28%, with 83% of clearly different pairs in the right order, where our bar is 85%. All ten that measure over 300 µΩ cm came out at 0.4 to 0.7 of that. Only one of the 93 held nitrogen, and none was a boride or phosphide of an early transition metal.", "numerical_tests": "In tests on other cells, a 4×4×4 mesh moved seven resistivities by −2 to +7%. In PBEsol, 200 atoms moved three glasses' by about 1%, and raised a better conductor's by 19%. Our own sum on VASP's matrix elements agreed within 3% in three cells, in r²SCAN and PBEsol.", "cautions": ["Some of these results are doubtful; see the notes after them."], "at_300_k_microohm_cm": 168.0, "its_standard_error_over_the_cells": 3.0, "by_cell_microohm_cm": {"1": 179.0, "2": 167.0, "3": 167.0, "4": 172.0, "5": 171.0, "6": 155.0}, "at_other_broadenings_microohm_cm": {"0.05 eV": 183.0, "0.2 eV": 164.0, "0.4 eV": 157.0}, "notes_on_the_results": {"cautions": ["In cells 3 and 4, Bragg reflections are stronger than in most of our glasses, and such partial order can lower the resistivity.", "In cells 1 and 4, the program found no broadening at which the conductivity is level at 300 K.", "Among the checked alloys that were calculated at 100 to 200 µΩ cm, one constant did as well as this method (22%), so a small difference from another such alloy may not be real."]}}, "thermal_conductivity": {"method": "The electrons' part is from the same Kubo–Greenwood sums, in r²SCAN without spin, by our plane-wave PAW DFT code. The vibrations' part is by the harmonic theory of Allen and Feldman, in r²SCAN without spin, by our plane-wave PAW DFT code. That relaxed the atoms of cells 1 and 2 again, and found the force constants by perturbation theory, at 500 eV and Γ with the levels smeared by 0.2 eV. They were interpolated to 4×4×4 wavevectors, and the theory's delta function was given a standard deviation of 0.5 meV. The structure is frozen at every temperature. Anharmonicity and the long free paths of sound waves are left out.", "known_error": "It failed our check on 17 totals from laboratories, with a root-mean-square error of the logarithm of 44%, against 42% for a guess from one resistivity for all. Without one paper's three Fe–Sn films, whose values are indirect, those are 27 and 39%. By a split made afterwards, the seven non-magnetic ones, all bulk glasses of Zr or Pd, give 9 and 15%, but are too few to judge by. The electrons' part has the resistivity's error. In five non-magnetic glasses the vibrations' part was 0.4 to 0.8 of what the measured total leaves after the Wiedemann–Franz law. Only room temperature was compared.", "total_at_300_k_w_per_m_k": 4.83, "electrons_part_at_300_k_w_per_m_k": 4.35, "their_lorenz_number_v2_per_k2": 2.44e-08, "vibrations_part_at_300_k_w_per_m_k": 0.48, "total_by_temperature_w_per_m_k": {"100 K": 1.85, "150 K": 2.62, "200 K": 3.36, "250 K": 4.1, "300 K": 4.83, "400 K": 6.3, "500 K": 7.78, "600 K": 9.29}}, "thermopower": {"method": "The same Kubo–Greenwood sums, in r²SCAN without spin, by our plane-wave PAW DFT code.", "known_error": "It isn't converged in the mesh or the broadening, and halving or doubling that flipped its sign in about a third of 270 alloys. In three papers' nine glasses, eight of them based on Ca or Ga, its sign was right, and its root-mean-square error was 4 µV/K, against 6 for guessing zero. It didn't follow their changes with composition.", "at_300_k_microvolt_per_k": -0.9, "its_standard_error_over_the_cells": 1.0, "at_other_broadenings_microvolt_per_k": {"0.05 eV": -3.5, "0.2 eV": 0.5}}, "density_of_states": {"method": "Our sums over the same levels, in r²SCAN without spin, by our plane-wave PAW DFT code, each broadened by exp(−x²/s²) with s = 0.15 eV, and counting both spins.", "known_error": "It wasn't checked against measurements. A measured Sommerfeld coefficient is larger than the bare one, by the electrons' coupling to vibrations and spins.", "at_the_fermi_level_per_ev_and_atom": 0.56, "bare_sommerfeld_coefficient_mj_per_k2_and_mole_of_atoms": 1.3, "by_depth_below_the_fermi_level_per_ev_and_atom": {"0.5 eV": 0.65, "1 eV": 0.76, "1.5 eV": 0.88, "2 eV": 0.99, "2.5 eV": 1.09, "3 eV": 1.08, "3.5 eV": 0.91, "4 eV": 0.67, "4.5 eV": 0.58, "5 eV": 0.63, "5.5 eV": 0.54, "6 eV": 0.37, "6.5 eV": 0.26, "7 eV": 0.2, "7.5 eV": 0.19, "8 eV": 0.14}}, "thermodynamics": {"method": "Our harmonic sums over the modes of cells 1 and 2, in r²SCAN without spin, by our plane-wave PAW DFT code, at constant volume and with no part for electrons or spins.", "known_error": "They weren't checked against measurements. They leave out anharmonicity, expansion, the glass transition and the configurational entropy.", "heat_capacity_j_per_g_k": {"100 K": 0.107, "150 K": 0.133, "200 K": 0.146, "250 K": 0.154, "300 K": 0.159, "400 K": 0.164, "500 K": 0.166, "600 K": 0.167}, "vibrational_entropy_at_300_k_j_per_k_and_mole_of_atoms": 34.1, "zero_point_energy_mev_per_atom": 32.6}, "notes_on_the_results": {"remarks": ["3 of the 6 melts showed Bragg peaks at first, and ended amorphous only when cooled again, faster."]}, "run_times": ["r²SCAN ground state and Kubo–Greenwood sums in our DFT code, 6 runs (100 atoms): 194 to 233 s each on 16 vCPUs (AMD EPYC).", "r²SCAN relaxation, perturbation theory and Allen–Feldman sums in our DFT code, 2 runs (100 atoms): 676 to 827 s each on 16 vCPUs (AMD EPYC)."]}